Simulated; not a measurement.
{"formula": "HfNiIr", "space_group": "Cmcm", "property": "Mössbauer parameters", "of": {"nucleus": "193Ir"}, "method": {"name": "r²SCAN", "program": "dft", "known_error": "These runs use's own PAW data, which differ from the ground state's."}, "notes": ["Spin–orbit coupling is left out, which can move the gradients at and beside Hf and Ir. In our tests it moved some heavy elements' by next to nothing, and Bi's in Bi₂Se₃ by over half."], "caution": "The crystal's structure or ground state is in some doubt; see the notes after the results.", "values": {"sites": {"Ir": {"isomer_shift_mm_per_s": 1.07, "quadrupole_splitting_mm_per_s": -3.05, "Vzz_1e21_V_per_m2": -19.4, "asymmetry": 0.33, "Vzz_axis": "along b"}}}, "structure": {"cell": {"a": 3.707, "b": 12.152, "c": 3.953}, "sites": [["Hf", "4c", 0, 0.1007, 0.25], ["Ni", "4c", 0, 0.7493, 0.25], ["Ir", "4c", 0, 0.4106, 0.25]], "relaxed_in": "r²SCAN", "starting_structure": "a calculated one from the Alexandria database"}, "ground_state": {"method": "r²SCAN", "program": "dft", "energy_above_hull_meV_per_atom": 65, "magnetic_order": "none"}, "notes_on_the_results": {"notes": ["The parameters are for atoms at rest. Velocities are for the γ ray of 73 keV. The splitting has the sign of eQVzz, for the ground level's tabulated quadrupole moment Q of +751 mb (Stone, IAEA, INDC(NDS)-0833, 2021).", "By Löwdin's projections in the DFT code, Ir's d orbitals hold 8.05 electrons, and dxy + dx²−y² − (dxz + dyz)/2 − dz² is +0.02, with z along the axis of Vzz. These counts move charge from anions to cations, so they compare only between sites with like neighbours, and to about 0.03 electron. A positive imbalance makes Vzz more positive, but uneven p orbitals, which aren't counted, often outweigh it.", "The isomer shift is against Ir metal, from the density at the nucleus by a straight line that is fitted to the measured shifts of 7 sites. So few sites make the known error itself unsure, and five of them are complex ions, which we calculated in salts of our own choice.", "The remaining notes are on the crystal's structure and ground state.", "Another structure of this formula, one built by analogy with a form of ZrNiIr, in space group P6_3/mmc, lies 63 meV per atom below the crystal."]}, "run_times": {"this_property": ["r²SCAN single point with electric field gradients (6 atoms, 4,500 k-points): 73 s on 4 vCPUs (Intel Xeon).", "r²SCAN single point with electric field gradients on a coarser k-mesh as a check (6 atoms, 2,112 k-points): 30 s on 4 vCPUs (Intel Xeon).", "r²SCAN single point (6 atoms, 972 k-points): 58 s on 4 vCPUs (Intel Xeon).", "Together these used 11 vCPU-minutes."]}}